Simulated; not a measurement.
{"formula": "Zr2Fe2Ni5", "space_group": "C2/m", "property": "magnetocrystalline anisotropy and orbital moments", "method": {"name": "r²SCAN with spin–orbit coupling, in the projected form, by second variation, summed by tetrahedra, without the spins' canting", "program": "dft", "known_error": "On 20 ferromagnetic metals in our tests, given their measured structures and orders, it had the measured easy direction for 16 and the anisotropy constant within a factor of two for 10, but another order can reverse its sign. r²SCAN has no unique form for spins that can tilt. On 60 random magnets with small cells, in the DFT code but with smearing, older PAW data and coarser k-meshes, the spin–orbit part in its multicollinear form, which we trust less, differed from the projected form's by a median of 21%, and had the other sign for 6."}, "notes": ["The anisotropy field is 2K/M, the magnetic hardness is √(K/μ₀M²), and the bound on the energy product is for a coercivity as large as that field.", "The anisotropy is for 0 K, and includes the dipolar energy. We haven't tested the orbital moments against measurements.", "An element's sites are numbered as they come in the structure.", "The remaining notes are on the crystal's structure and ground state.", "r²SCAN puts the magnetic metals Cr, Fe and Co too low in energy beside many of their compounds, so one that has been made can seem unstable, most of all where that element is among its competing phases.", "r²SCAN can give a metal moments that are too large, or that the real one lacks, and can choose the wrong order."], "values": {"anisotropy_constant_MJ_per_m3": 0.61, "anisotropy_energy_meV_per_magnetic_atom": 0.15, "easy_axis": "[0.42 0 1]", "hard_axis": "a", "direction_is_clear_of_the_k_point_error": true, "anisotropy_field_T": 2.6, "magnetic_hardness_parameter": 1.47, "bound_on_the_energy_product_kJ_per_m3": 71, "spin_magnetisation_T": 0.6, "orbital_moments_μB": {"spins along [0.42 0 1]": {"Zr": -0.006, "Fe": 0.062, "Ni1": 0.037, "Ni2": 0.021}, "spins along b": {"Zr": -0.01, "Fe": 0.052, "Ni1": 0.03, "Ni2": 0.023}}}, "structure": {"cell": {"a": 4.642, "b": 8.381, "c": 6.357, "beta": 107.63}, "sites": [["Zr", "4i", 0.3782, 0, 0.722], ["Fe", "4e", 0.25, 0.25, 0], ["Ni", "2a", 0, 0, 0], ["Ni", "8j", 0.1421, 0.1662, 0.3432]], "relaxed_in": "r²SCAN", "starting_structure": "a calculated one, made by putting other elements into a structure from the Materials Project or the Crystallography Open Database and relaxing it with the learned potential PET-OMat"}, "ground_state": {"method": "r²SCAN", "program": "dft", "energy_above_hull_meV_per_atom": 36, "magnetic_order": "ferromagnetic"}, "notes_on_the_results": {"notes": ["Spin–orbit coupling is added to the collinear state by second variation. In r²SCAN the spin moments within atomic spheres are Zr −0.21, Fe 2.66, Ni1 0.56, Ni2 0.34 μB. The magnetic atoms are taken to be those of Fe and Ni1.", "The easiest direction is [0.42 0 1]. Spins along b cost 0.150 meV per magnetic atom more, and along a, the hardest, 0.187. The barrier between the first two is K = 0.61 MJ/m³, to within about 0.01 from the k-points and how they are summed.", "In meV per magnetic atom, the energy along b less that along [0.42 0 1] is made of +0.163 from spin–orbit coupling in second variation with smearing, −0.004 from removing the smearing and −0.009 from the dipolar fields between the atoms (without a sample's shape). Half the change in each element's spin–orbit energy is Zr −0.011, Fe +0.060, Ni +0.111. That splits what two elements cause together equally between them, and would add up to the first part if second order were exact.", "Orbital moments are means over a site's atoms, projected on orthogonalised (Löwdin) atomic orbitals, in second variation, and positive where parallel to the atom's spin.", "The dipolar part is summed over the spin density of the run without spin–orbit coupling. It leaves out each atom's field on itself, taking an atom to be all the points that lie nearest to it. With touching spheres as the atoms, it would be −0.008 meV per magnetic atom, in place of −0.009.", "In its projected form, r²SCAN sees the spin density only along the direction that is being tested, so a tilt of the spins away from that direction has no exchange field. Symmetry lets the spins cant when they lie along some of these directions. The projected form leaves out the energy of that canting, which can exceed the whole anisotropy, and reverse its sign.", "The finest k-mesh has 2,592 points. The directions' energies are summed on it by tetrahedra, which have no smearing but converge more slowly with the k-mesh. The density, the spin and orbital moments and the elements' shares have a Gaussian smearing of 0.1 eV. The PAW data and the cutoff, of 561 eV, are the defaults of the DFT code."]}, "run_times": {"this_property": ["r²SCAN single point (9 atoms, 324 k-points, spin-polarised): 42 s on 8 vCPUs (Intel Xeon).", "NumPy and SciPy, dipolar sum over the spin density: 7 s on 8 vCPUs (Intel Xeon).", "r²SCAN single point with force-theorem magnetic anisotropy, continued from the converged state (9 atoms, 324 k-points, 2,592-point k-mesh for the non-self-consistent bands, spin-polarised): 8.0 min on 8 vCPUs (Intel Xeon).", "Together these used 71 vCPU-minutes."]}}